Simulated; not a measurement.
{"material": "amorphous SiO₂/largely crystalline HfO₂ with an oxide layer of 50% Gd and 50% P", "family": "dipole layers between amorphous silica and largely crystalline hafnia", "design": {"dopant": "P", "codopant": "Gd", "share": 50}, "added_cations_1e14_per_cm2": {"Gd": 3.63, "P": 3.63}, "method": "Learned potentials made this structure. NEP89 quenched the two films, and PET-MAD relaxed them, and then, with every mass set to 25 u, melted the middle of the stack at 5000 K, held it at 3200 K for 4.5 ps, cooled it to 1400 K in 9 ps and then to 100 K, and relaxed it. r²SCAN in VASP at 420 eV (PAW, Γ point, dipole correction) then relaxed it for up to 12 steps, towards 0.12 eV/Å. Atoms tagged 0 stayed where the potentials put them, and those tagged 2 moved as one body. A threshold shift is the vacuum step of a blank, which is the same stack with a layer of HfO₂, less this stack's. The learned potential is poor for open 4f shells, so it melted Y in place of Gd, and only the DFT relaxation tells the two apart. There Gd is trivalent, with its 4f electrons held in the core, so their levels are left out of the gap. In trials with P alone, no chain of bonds joined the silica to the hafnia in 3 of 16 cells. The shift of such a cell is that of two separate faces with the oxide between them, and not of a bonded gate stack. Our DFT code has no PAW file of Eu, Gd or Yb with 4f in the core, so VASP calculated these cells. The undoped ones are our DFT code's.", "check_against_measurements": "This method missed its check: for six elements, differences between mean shifts were 0.32 V off, where 0.25 was allowed and predicting no change gives 0.44. That supports a large change's direction, and not its size. The other quantities are unchecked. Measured with Gd alone, in other stacks: about −0.35 V from a cap of unknown dose, though +0.11 V without the gate's silicon overlayer (Caraveo-Frescas et al., Applied Physics Letters, 2012). No measured shift was compared for P.", "limits": "There is no silicon channel, gate metal or fixed charge, and the layer was put at the interface by hand. The potentials have no explicit long-range electrostatics. PET-MAD's energies favour large dipoles more than r²SCAN's do, so it probably exaggerates differences between layers. The slab's free faces can set its gap. The melt's height is fixed by an assumed volume for each oxide, which the added thickness mostly repeats.", "note": "This is one small glass. Its step scatters from glass to glass by 0.6 to 1.2 V, depending on the layer, so only the mean of many is a prediction. A state's shares are of its weight inside VASP's PAW spheres, and another division would give other shares.", "zero_of_the_shifts": "The blank only adds HfO₂ to HfO₂, which should shift nothing, yet its vacuum step lies 0.26 ± 0.05 V from that of the stack with no layer, for an unknown cause. So the zero of these shifts is unsure by about that much, and those from the blank were mostly more negative than the measured ones.", "threshold_shift_of_all_cells_V": {"mean": -0.364, "standard_error": 0.089, "cells": 127, "mean_from_the_stack_with_no_layer": -0.092}, "r2SCAN": {"vacuum_step_hafnia_less_silica_eV": -1.394, "slab_gap_eV": 4.396, "highest_filled_state_shares": {"Si": 0.0, "O": 0.92, "Hf": 0.05, "P": 0.0, "Gd": 0.03}, "lowest_empty_state_shares": {"Si": 0.0, "O": 0.18, "Hf": 0.82, "P": 0.0, "Gd": 0.0}, "threshold_shift_V": -0.146, "largest_force_left_eV_per_angstrom": 0.26, "dopants": {"Gd": {"effective_coordination_number": 4.78, "oxygen_bond_angstrom": 2.264, "share_of_its_oxygens_on_Si": 0.39, "share_of_its_oxygens_on_Hf": 0.5}, "P": {"effective_coordination_number": 3.91, "oxygen_bond_angstrom": 1.531, "share_of_its_oxygens_on_Si": 0.2, "share_of_its_oxygens_on_Hf": 0.47}}, "Si_O_Si_bridges": 42, "oxygens_on_one_Si": 12, "O_O_bonds": 0}, "structure_from_the_learned_potentials": {"cell_angstrom": [10.5, 10.5, 30.0], "elements": "Si O Si O O O O Si Si Si O Si Si O O O O O Si O O O Si Si O O Si O O Si Si O Si O O O O O Si O O Si O O O O O Si Si O O O O Si Si O O O O O O Si Si O O O O Si O Si O O O Hf Hf O Hf Hf O Hf Hf O O O O O O O O O Hf Hf Hf O O O O O O O Hf Hf Hf Hf O O O O Hf O O O Hf O O Hf O O O O O Hf O O O O O Hf O O O O Hf O Hf Hf Hf Hf O O O O O Hf O O P O P O O O Gd P O Gd P O O O O O Gd O O Gd O O", "tags": "111110010000110110011101010101100001001110000101001011000001110010111011222111211211211111222111121211121212111112122212112122121112111112111221111111111111111111111111", "positions_angstrom": [[6.569, 6.617, 9.852], [0.893, 10.063, 12.238], [1.57, 4.238, 10.6], [4.856, 6.272, 13.148], [7.066, 0.684, 9.461], [4.228, 0.771, 6.036], [3.615, 0.023, 8.39], [0.671, 6.859, 10.005], [8.544, 1.323, 6.152], [1.654, 8.799, 6.656], [7.317, 7.693, 6.133], [6.32, 3.353, 6.188], [6.974, 4.031, 11.441], [6.754, 3.229, 10.081], [10.498, 6.438, 8.577], [3.359, 4.137, 13.247], [7.197, 5.529, 10.913], [3.289, 8.769, 6.487], [4.272, 9.977, 7.005], [6.699, 8.014, 10.618], [9.916, 3.686, 13.985], [5.55, 9.721, 19.904], [1.027, 1.058, 5.867], [6.159, 2.025, 9.212], [3.034, 5.487, 8.053], [4.737, 1.674, 9.939], [7.544, 6.204, 6.776], [10.411, 8.063, 10.727], [8.376, 9.32, 8.016], [3.698, 0.745, 10.789], [8.556, 2.743, 13.773], [3.107, 3.1, 7.162], [0.102, 6.146, 6.997], [7.594, 2.522, 5.603], [7.888, 10.376, 5.736], [2.106, 2.091, 14.294], [9.104, 5.886, 6.468], [1.35, 9.315, 8.198], [2.561, 2.727, 12.88], [8.918, 9.382, 12.492], [0.56, 5.476, 10.876], [2.081, 4.222, 7.697], [1.308, 1.248, 7.473], [0.946, 4.78, 6.69], [2.177, 1.953, 5.089], [1.439, 3.159, 11.793], [8.712, 1.345, 7.796], [5.718, 10.259, 15.087], [7.343, 9.203, 6.736], [6.665, 4.953, 6.195], [4.156, 9.803, 11.355], [1.139, 9.95, 5.609], [5.397, 1.294, 15.428], [3.407, 6.022, 9.544], [8.544, 0.18, 8.92], [5.803, 9.532, 7.128], [6.145, 2.661, 7.666], [0.892, 7.412, 6.348], [7.179, 6.339, 8.354], [8.052, 3.194, 12.299], [1.358, 3.687, 9.078], [10.142, 9.523, 11.398], [2.012, 0.276, 8.584], [4.918, 3.121, 5.351], [3.108, 4.807, 10.595], [10.025, 1.533, 5.507], [9.606, 10.472, 10.122], [8.616, 10.12, 13.903], [4.93, 6.447, 9.694], [3.613, 2.255, 5.862], [2.287, 7.174, 9.866], [6.965, 9.944, 13.999], [2.026, 9.71, 23.062], [9.032, 8.039, 24.192], [0.293, 5.602, 22.584], [9.003, 2.003, 19.919], [9.023, 2.634, 22.008], [7.475, 3.275, 19.208], [9.041, 4.612, 23.09], [0.644, 4.286, 19.217], [5.452, 7.589, 20.21], [7.283, 6.794, 24.32], [9.068, 4.643, 18.892], [4.139, 3.609, 17.299], [5.53, 1.646, 23.767], [5.458, 3.361, 19.888], [3.648, 8.148, 16.575], [3.812, 3.594, 21.93], [0.342, 8.668, 20.403], [4.855, 6.4, 18.533], [3.773, 0.311, 23.599], [7.274, 0.31, 23.611], [5.529, 8.047, 24.186], [7.021, 6.648, 16.099], [1.701, 0.503, 19.76], [8.46, 9.48, 20.256], [2.372, 3.349, 19.909], [3.784, 9.233, 24.902], [9.4, 7.442, 18.097], [9.033, 1.642, 23.782], [10.269, 0.158, 19.955], [3.925, 4.51, 19.107], [3.595, 10.457, 19.971], [3.793, 5.605, 22.582], [3.827, 6.048, 20.661], [2.031, 1.646, 23.764], [7.417, 3.814, 21.353], [2.021, 7.14, 22.386], [5.615, 7.561, 17.012], [3.829, 1.112, 21.647], [6.79, 7.968, 18.576], [7.249, 1.376, 21.86], [2.045, 2.755, 21.955], [5.543, 4.619, 23.079], [6.832, 1.844, 17.912], [0.272, 0.308, 23.61], [5.523, 7.139, 22.38], [3.782, 6.792, 24.323], [9.592, 5.244, 15.814], [0.278, 9.228, 24.911], [3.57, 10.265, 17.886], [10.344, 8.906, 16.835], [7.272, 9.232, 24.911], [0.188, 6.127, 20.584], [2.042, 4.616, 23.081], [0.283, 6.788, 24.329], [9.624, 10.331, 18.042], [7.298, 5.603, 22.582], [0.267, 3.698, 21.405], [9.001, 1.192, 13.765], [2.033, 5.712, 18.826], [5.531, 9.712, 23.05], [8.398, 5.814, 17.25], [7.242, 6.521, 20.672], [6.024, 3.01, 16.269], [9.016, 7.606, 20.25], [5.631, 2.775, 22.023], [2.029, 8.042, 24.191], [2.169, 0.797, 10.101], [6.934, 4.4, 17.57], [0.162, 1.173, 21.786], [9.035, 7.136, 22.384], [9.026, 9.706, 23.065], [1.872, 7.327, 20.114], [0.916, 3.505, 17.478], [2.142, 7.827, 13.894], [1.532, 6.754, 14.755], [1.702, 8.528, 18.149], [2.732, 9.198, 17.177], [9.334, 9.504, 15.223], [5.641, 3.991, 12.415], [1.769, 9.827, 16.115], [7.212, 10.216, 18.532], [4.793, 4.793, 13.445], [3.438, 8.557, 20.423], [5.518, 8.44, 12.339], [9.631, 5.219, 14.255], [0.505, 5.901, 13.836], [4.531, 9.554, 14.235], [0.641, 7.35, 15.836], [7.567, 3.016, 15.003], [8.468, 5.778, 13.57], [2.39, 10.106, 13.734], [3.446, 1.523, 12.243], [5.137, 4.381, 14.876], [2.355, 3.628, 15.978], [6.159, 9.512, 16.49], [2.452, 5.712, 15.356]]}, "structure_after_r2SCAN": {"cell_angstrom": [10.5, 10.5, 30.0], "elements": "Si O Si O O O O Si Si Si O Si Si O O O O O Si O O O Si Si O O Si O O Si Si O Si O O O O O Si O O Si O O O O O Si Si O O O O Si Si O O O O O O Si Si O O O O Si O Si O O O Hf Hf O Hf Hf O Hf Hf O O O O O O O O O Hf Hf Hf O O O O O O O Hf Hf Hf Hf O O O O Hf O O O Hf O O Hf O O O O O Hf O O O O O Hf O O O O Hf O Hf Hf Hf Hf O O O O O Hf O O P O P O O O Gd P O Gd P O O O O O Gd O O Gd O O", "tags": "111110010000110110011101010101100001001110000101001011000001110010111011222111211211211111222111121211121212111112122212112122121112111112111221111111111111111111111111", "positions_angstrom": [[6.529, 6.745, 9.784], [0.917, 10.174, 12.139], [1.523, 4.318, 10.567], [4.725, 6.419, 12.762], [7.09, 0.714, 9.497], [4.228, 0.771, 6.036], [3.615, 0.023, 8.39], [0.628, 6.926, 10.001], [8.544, 1.323, 6.152], [1.654, 8.799, 6.656], [7.317, 7.693, 6.133], [6.32, 3.353, 6.188], [6.987, 4.177, 11.351], [6.834, 3.282, 10.044], [10.498, 6.438, 8.577], [3.37, 4.266, 13.21], [7.137, 5.682, 10.853], [3.289, 8.769, 6.487], [4.272, 9.977, 7.005], [6.675, 8.186, 10.46], [9.969, 4.207, 13.946], [5.583, 10.32, 19.531], [1.027, 1.058, 5.867], [6.213, 2.07, 9.204], [3.034, 5.487, 8.053], [4.763, 1.758, 9.874], [7.544, 6.204, 6.776], [10.364, 8.13, 10.729], [8.376, 9.32, 8.016], [3.679, 0.891, 10.702], [8.709, 3.127, 13.705], [3.107, 3.1, 7.162], [0.102, 6.146, 6.997], [7.594, 2.522, 5.603], [7.888, 10.376, 5.736], [2.085, 2.245, 14.193], [9.104, 5.886, 6.468], [1.35, 9.315, 8.198], [2.562, 2.876, 12.805], [8.903, 9.714, 12.402], [0.518, 5.547, 10.876], [2.081, 4.222, 7.697], [1.308, 1.248, 7.473], [0.946, 4.78, 6.69], [2.177, 1.953, 5.089], [1.394, 3.257, 11.766], [8.712, 1.345, 7.796], [5.789, 10.862, 14.812], [7.343, 9.203, 6.736], [6.665, 4.953, 6.195], [4.012, 9.927, 11.294], [1.139, 9.95, 5.609], [5.267, 1.846, 15.173], [3.377, 6.093, 9.52], [8.544, 0.18, 8.92], [5.803, 9.532, 7.128], [6.145, 2.661, 7.666], [0.892, 7.412, 6.348], [7.179, 6.339, 8.354], [8.128, 3.514, 12.249], [1.336, 3.718, 9.07], [10.154, 9.631, 11.341], [2.012, 0.276, 8.584], [4.918, 3.121, 5.351], [3.068, 4.884, 10.578], [10.025, 1.533, 5.507], [9.687, 10.536, 10.032], [8.709, 10.633, 13.73], [4.886, 6.579, 9.645], [3.613, 2.255, 5.862], [2.245, 7.233, 9.834], [7.097, 10.803, 13.836], [2.023, 10.441, 22.707], [9.029, 8.77, 23.838], [0.29, 6.333, 22.229], [9.02, 2.718, 19.599], [9.024, 3.356, 21.664], [7.476, 3.967, 18.916], [9.039, 5.344, 22.735], [0.606, 4.978, 18.922], [5.457, 8.248, 19.861], [7.28, 7.525, 23.965], [9.026, 5.368, 18.612], [4.131, 4.138, 17.061], [5.528, 2.377, 23.412], [5.454, 4.102, 19.587], [3.653, 8.763, 16.281], [3.81, 4.333, 21.596], [0.362, 9.355, 20.094], [4.854, 7.04, 18.188], [3.77, 1.042, 23.244], [7.272, 1.041, 23.256], [5.527, 8.778, 23.831], [6.951, 7.273, 15.734], [1.757, 1.118, 19.431], [8.508, 10.161, 19.932], [2.349, 4.04, 19.599], [3.782, 9.964, 24.548], [9.422, 8.09, 17.81], [9.03, 2.374, 23.428], [10.324, 0.83, 19.636], [3.9, 5.181, 18.761], [3.656, 11.132, 19.651], [3.79, 6.336, 22.228], [3.811, 6.757, 20.314], [2.029, 2.378, 23.41], [7.42, 4.536, 21.024], [2.018, 7.871, 22.031], [5.609, 8.216, 16.684], [3.846, 1.83, 21.301], [6.843, 8.52, 18.225], [7.243, 2.115, 21.522], [2.051, 3.493, 21.618], [5.54, 5.35, 22.725], [6.776, 2.48, 17.715], [0.269, 1.04, 23.255], [5.52, 7.87, 22.025], [3.78, 7.523, 23.968], [9.493, 5.929, 15.599], [0.275, 9.96, 24.556], [3.597, 10.889, 17.577], [10.411, 9.452, 16.596], [7.269, 9.962, 24.556], [0.194, 6.841, 20.251], [2.039, 5.348, 22.726], [0.28, 7.519, 23.974], [9.744, 10.96, 17.733], [7.295, 6.334, 22.227], [0.26, 4.424, 21.084], [9.336, 1.635, 13.609], [2.017, 6.36, 18.51], [5.529, 10.442, 22.696], [8.285, 6.514, 16.997], [7.249, 7.217, 20.349], [6.028, 3.509, 16.045], [9.048, 8.294, 19.938], [5.616, 3.519, 21.688], [2.026, 8.773, 23.836], [2.158, 0.939, 10.04], [6.934, 5.001, 17.233], [0.179, 1.896, 21.44], [9.033, 7.866, 22.03], [9.023, 10.437, 22.71], [1.902, 8.013, 19.788], [0.788, 4.027, 17.274], [2.361, 8.082, 13.697], [1.576, 7.145, 14.567], [1.768, 9.136, 17.899], [2.76, 9.812, 16.905], [9.319, 9.928, 15.056], [5.595, 4.101, 12.245], [1.786, 10.403, 15.855], [7.295, 10.846, 18.159], [4.776, 4.987, 13.214], [3.458, 9.25, 20.112], [5.4, 8.517, 12.162], [9.598, 5.745, 14.062], [0.441, 6.473, 13.64], [4.752, 9.913, 14.003], [0.788, 7.9, 15.625], [7.662, 3.296, 14.91], [8.446, 6.18, 13.286], [2.509, 10.356, 13.535], [3.479, 1.714, 12.139], [5.26, 4.824, 14.635], [2.293, 3.889, 15.808], [6.213, 10.142, 16.234], [2.344, 5.994, 15.165]]}, "run_times": ["melt and quench of 2 cells with the learned potential PET-MAD, 64 runs (168 atoms): 2,026 to 5,715 s each on 4 vCPUs (AMD EPYC, Intel Xeon).", "r²SCAN relaxation in VASP, 127 runs (168 atoms): 1,042 to 12,945 s each on 16 vCPUs (AMD EPYC, Intel Xeon).", "HSE06 single point in VASP, 4 runs (168 atoms): 2,112 to 3,821 s each on 16 vCPUs (AMD EPYC)."]}